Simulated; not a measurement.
{"formula": "BaCaAg", "space_group": "Pmm2", "property": "electric field gradients and quadrupole couplings", "method": {"name": "r²SCAN", "program": "dft", "known_error": "These runs use the DFT code's usual PAW data, as the ground state did."}, "notes": ["The gradients are for atoms at rest. Vzz is the tensor's principal value of largest size. A coupling is the size of eQVzz/h, for the isotope's tabulated quadrupole moment Q (Stone, IAEA, INDC(NDS)-0833, 2021). A site's number counts its element's sites in the structure's order.", "The gradients are those of the magnetic state, whose order, uneven filling of the orbitals or slight distortion can give a site a gradient or an asymmetry that the structure's symmetry forbids. Where it makes a site's atoms differ, the largest is given. An NQR line leaves out the hyperfine field of that order, which would split it.", "The remaining notes are on the crystal's structure and ground state.", "r²SCAN can give a metal moments that are too large, or that the real one lacks, and can choose the wrong order."], "caution": "Some of these results are doubtful; see the notes after them.", "values": {"sites": {"Ba1": {"Vzz_1e21_V_per_m2": 1.79, "asymmetry": 0.68, "Vzz_axis": "along b", "isotope": "137Ba", "quadrupole_coupling_size_MHz": 10.2, "highest_NQR_line_MHz": 5.5}, "Ba2": {"Vzz_1e21_V_per_m2": 4.81, "asymmetry": 0.1, "Vzz_axis": "along a", "isotope": "137Ba", "quadrupole_coupling_size_MHz": 27.4, "highest_NQR_line_MHz": 13.7}, "Ca1": {"Vzz_1e21_V_per_m2": 1.82, "asymmetry": 0.11, "isotope": "43Ca", "quadrupole_coupling_size_MHz": 1.8, "highest_NQR_line_MHz": 0.384}, "Ca2": {"Vzz_1e21_V_per_m2": 2.0, "asymmetry": 0.22, "isotope": "43Ca", "quadrupole_coupling_size_MHz": 1.97, "highest_NQR_line_MHz": 0.42}, "Ag": {"Vzz_1e21_V_per_m2": -4.05, "asymmetry": 0.59}}}, "structure": {"cell": {"a": 4.311, "b": 7.252, "c": 7.843}, "sites": [["Ba", "1a", 0, 0, 0], ["Ba", "1d", 0.5, 0.5, 0.3378], ["Ca", "1a", 0, 0, 0.5026], ["Ca", "1b", 0, 0.5, 0.802], ["Ag", "2h", 0.5, 0.2027, 0.7125]], "relaxed_in": "r²SCAN", "starting_structure": "a calculated one from the Alexandria database"}, "ground_state": {"method": "r²SCAN", "program": "dft", "energy_above_hull_meV_per_atom": null, "magnetic_order": "ferromagnetic", "kind_of_order_is_decided_in_this_method": false}, "notes_on_the_results": {"notes": ["At Ca1, Ca2 and Ag, a coarser mesh of k-points may change the gradient by up to a quarter, or by 0.04 × 10²¹ V/m² where it is small.", "The remaining notes are on the crystal's structure and ground state.", "The magnetic order is undecided, since no order with opposed spins was tried.", "We don't give the energy above the hull, which is in doubt."]}, "run_times": {"this_property": ["r²SCAN single point with electric field gradients (6 atoms, 1,664 k-points, spin-polarised): 4.7 min on 16 vCPUs (Intel Xeon).", "r²SCAN single point with electric field gradients on a coarser k-mesh as a check (6 atoms, 792 k-points, spin-polarised): 6.8 min on 4 vCPUs (Intel Xeon).", "Together these used 1.7 vCPU-hours."]}}